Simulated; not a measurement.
{"formula": "Sr2La2Cu3FeO10", "space_group": "Pbam", "property": "relaxed structure and formation energy", "method": {"name": "r²SCAN+U (U = 3 eV on Cu and 2.5 eV on Fe)", "program": "dft", "known_error": "On oxides, oxysalts and halides of mono- and divalent Cu in our tests, each left out of the fit of its elements' energies, it missed measured formation enthalpies by 0.02 eV per atom on average. Its competing phases and elements may have used any of our builds. Put on one zero, their energies agreed within 0.13 meV per atom in nine of ten, but about one magnetic run in fifty ended in another state."}, "notes": ["A learned potential took the relaxation's first steps, and DFT finished it. No distortion of lower symmetry was looked for, except any that an order of spins or orbitals brings, so the crystal may be unstable against one.", "The hull is built from a list of measured and predicted phases of these elements, in the same method. Most of those were relaxed by a learned potential and then loosely by DFT, which in a few left the potential's cell as it was.", "The energies of the metals with a U, and of O₂, F₂ and Cl₂, each have a shift that is fitted to measured formation enthalpies.", "The states at the Fermi level are averaged over about 0.1 eV.", "A label such as Cu1 counts that element's sites, in the structure's order.", "The formation energy is relative to fcc Sr (ferromagnetic in r²SCAN, unlike the real metal; the moments lower that metal by about 8 meV per Sr atom), double hcp La, Cu's fitted energy, Fe's fitted energy and O₂'s fitted energy.", "Our list of phases has no other structure of this formula, so none was compared.", "The relaxed crystal is itself among the listed phases, one from the Materials Project.", "r²SCAN+U can choose the wrong magnetic order, or give one to a crystal that really has none."], "caution": "Some of these results are doubtful; see the notes after them.", "values": {"formation_energy_eV_per_atom": -2.309, "energy_above_hull_meV_per_atom": 5, "band_gap_eV": 0.0, "states_at_fermi_level_per_eV_per_atom": 0.15, "unenhanced_sommerfeld_coefficient_mJ_per_K2_per_mol_of_atoms": 0.36, "density_g_per_cm3": 6.32, "volume_Å3_per_atom": 12.55, "magnetic_order": "antiferromagnetic", "kind_of_order_is_decided_in_this_method": true, "net_moment_μB_per_formula_unit": 0.0, "dimensions_of_bonding": 3, "is_polar": false, "nearest_neighbours_Å": {"Cu–O": 1.85, "Fe–O": 1.95, "La–O": 2.51, "Sr–O": 2.59}, "neighbours": {"Sr": "10 O at 2.59 to 2.94 Å", "La": "10 O at 2.51 to 2.80 Å", "Cu1": "4 O (2 at 1.85 and 2 at 1.95 Å) [CuO₄ square]", "Cu2": "5 O (2 at 1.88, 2 at 1.95 and 1 at 2.38 Å) [CuO₅ square pyramid]", "Fe": "6 O (2 at 1.95, 2 at 1.98 and 2 at 1.99 Å) [FeO₆ octahedron, angles 86 to 94°]", "O1 and O3": "2 Cu at 1.95 Å (177 to 180° apart), 2 Sr at 2.70 to 2.75 Å and 2 La at 2.70 to 2.80 Å", "O2": "2 Fe at 1.95 Å (180° apart), 2 La at 2.63 Å and 2 Sr at 2.67 Å", "O4": "1 Cu at 1.88 Å, 1 Fe at 1.98 Å (Cu–O–Fe 170°), 2 Sr at 2.59 Å and 2 La at 2.79 Å", "O5": "2 Cu at 1.85 and 2.38 Å, 2 La at 2.56 Å and 2 Sr at 2.70 Å", "O6": "1 Cu at 1.88 Å, 1 Fe at 1.99 Å (Cu–O–Fe 162°), 2 La at 2.51 Å and 2 Sr at 2.94 Å"}, "shortest_distances_of_other_pairs_Å": {"La–Fe": 3.27, "Sr–Fe": 3.3, "La–Cu": 3.31, "Sr–Cu": 3.33, "Cu–Cu": 3.4, "Sr–La": 3.48, "Cu–Fe": 3.82, "Sr–Sr": 3.9, "La–La": 3.9, "Fe–Fe": 3.9}, "lowest_mixture_of_other_formulas": [{"formula": "La2CuFeO6", "space_group": "P2_1/c", "share_of_atoms": 0.556, "formation_energy_eV_per_atom": -2.571, "structure_is_by_analogy": true}, {"formula": "SrCuO2", "space_group": "Cmcm", "share_of_atoms": 0.444, "formation_energy_eV_per_atom": -1.993, "structure_is_from": "the Materials Project"}], "energy_above_that_mixture_meV_per_atom": 5}, "structure": {"cell": {"a": 10.768, "b": 10.767, "c": 3.897}, "sites": [["Sr", "4g", 0.0252, 0.2537, 0], ["La", "4g", 0.2421, 0.5296, 0], ["Cu", "2b", 0, 0, 0.5], ["Cu", "4h", 0.2239, 0.7776, 0.5], ["Fe", "2d", 0, 0.5, 0.5], ["O", "2a", 0, 0, 0], ["O", "2c", 0, 0.5, 0], ["O", "4g", 0.2226, 0.7816, 0], ["O", "4h", 0.1026, 0.6523, 0.5], ["O", "4h", 0.1284, 0.1136, 0.5], ["O", "4h", 0.1603, 0.4076, 0.5]], "relaxed_in": "r²SCAN+U (U = 3 eV on Cu and 2.5 eV on Fe)", "before_relaxation": {"source": "a calculated one from the Materials Project", "space_group": "Pbam", "cell": {"a": 10.702, "b": 10.782, "c": 3.991}, "sites": [["Sr", "4g", 0.0184, 0.2515, 0], ["La", "4g", 0.245, 0.5285, 0], ["Cu", "2b", 0, 0, 0.5], ["Cu", "4h", 0.232, 0.7713, 0.5], ["Fe", "2d", 0, 0.5, 0.5], ["O", "2a", 0, 0, 0], ["O", "2c", 0, 0.5, 0], ["O", "4g", 0.2321, 0.7719, 0], ["O", "4h", 0.1028, 0.6535, 0.5], ["O", "4h", 0.1284, 0.1164, 0.5], ["O", "4h", 0.1648, 0.4107, 0.5]]}}, "notes_on_the_results": {"notes": ["Through its 10 O, Sr shares faces with 2 Sr, 3 La, 2 Cu and 2 Fe, edges with 1 La and 4 Cu, and corners with 4 Sr and 6 La. Through its 10 O, La shares faces with 3 Sr, 2 La, 2 Cu and 2 Fe, edges with 1 Sr and 4 Cu, and corners with 6 Sr and 4 La. Through its 4 O, Cu1 shares edges with 4 Sr and 4 La, and corners with 4 Cu (Cu–O–Cu 174 to 180°). Through its 5 O, Cu2 shares faces with 2 Sr and 2 La, edges with 2 Sr and 2 La, and corners with 3 Cu (Cu–O–Cu 174 to 177°) and 2 Fe. Through its 6 O, Fe shares faces with 4 Sr and 4 La, and corners with 4 Cu and 2 Fe (Fe–O–Fe 180°).", "Occupations of the d shells' natural orbitals, out of 1 for each spin, with U = 3 eV on Cu and 2.5 eV on Fe: Cu1, majority 1.00 × 3, 0.97, 0.73 and minority 1.00 × 3, 0.97, 0.70; Cu2, majority 1.00, 0.99 × 2, 0.97, 0.90 and minority 1.00 × 3, 0.96, 0.52; Fe, majority 1.00 × 3, 0.97 × 2 and minority 0.29, 0.27, 0.12, 0.11 × 2.", "The electrons with a U may settle in several states, and this is the lowest that a search found in this cell.", "The crystal comes out as a metal with its U, which suits insulators: a U favours moments, and an order of charges or orbitals that would open a gap can be missed."]}, "run_times": {"relaxation_and_ground_state": ["The learned potential PET-OMat, first guess at the structure, which DFT may not use (36 atoms): 8 s on 4 vCPUs (Intel Xeon).", "r²SCAN+U single point, 3 runs (36 atoms, 24 k-points, spin-polarised): 39 s to 1.9 min each on 4 vCPUs, summing to 3.5 min.", "r²SCAN+U single point (36 atoms, 224 k-points, spin-polarised): 54 s on 16 vCPUs (AMD EPYC).", "r²SCAN+U search for the lowest filling of the orbitals, 2 runs (spin-polarised, light settings): 98 s (72 atoms, 4 k-points) and 7.8 min (36 atoms, 6 k-points) on 4 vCPUs (AMD EPYC).", "r²SCAN+U relaxation (36 atoms, 90 k-points, spin-polarised, 6 steps): 68 s on 16 vCPUs (Intel Xeon).", "r²SCAN+U single point, 18 runs: from 20 s (36 atoms, 81 k-points, light settings) to 1.9 min (72 atoms, 120 k-points, spin-polarised) on 16 vCPUs (AMD EPYC), summing to 13 min.", "r²SCAN+U relaxation, 3 runs (spin-polarised): from 93 s (36 atoms, 90 k-points, 6 steps) to 2.3 min (72 atoms, 54 k-points, 6 steps) on 16 vCPUs (AMD EPYC), summing to 5.8 min.", "r²SCAN+U single point with band energies (72 atoms, 120 k-points, bands at 84 k-points, spin-polarised): 4.2 min on 16 vCPUs (AMD EPYC).", "Together these used 7.6 vCPU-hours."]}}